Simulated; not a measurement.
{"formula": "Hf4Mn3Rh", "space_group": "P2/m", "property": "magnetic ground state among collinear orders", "method": {"name": "r²SCAN", "program": "dft", "known_error": "On metals of V to Ni other than oxides and halides in our tests, it told rightly whether a magnet has a net moment or is an antiferromagnet in 82 of 96, made strong magnets' net moments 14% too large on average, and gave moments to 13 of 22 that have no magnetic order. Its competing phases and elements may have used any of our builds. Put on one zero, their energies agreed within 0.13 meV per atom in nine of ten, but about one magnetic run in fifty ended in another state."}, "notes": ["The moments are spins alone, and a site's is that within a sphere whose radius is about 0.4 of its atom's shortest bond.", "A label such as Hf3 counts that element's sites, in the structure's order.", "The values with spin–orbit coupling rest on a further run, with no atom moved and the spins started along c. All the others leave it out.", "Plain r²SCAN's moments in the antiferromagnetic metals that we tested were about right where the measured ones are large, but 1 to 2 μB too high where those are about 2 μB or less. Plain r²SCAN also gives moments, small or large, to many metals that have no magnetic order.", "r²SCAN's large moments on Mn made several metals' volumes over 5% too large in our tests."], "caution": "Some of these results are doubtful; see the notes after them.", "structure": {"cell": {"a": 4.747, "b": 3.152, "c": 9.435, "beta": 95.6}, "sites": [["Hf", "1a", 0, 0, 0], ["Hf", "1c", 0, 0, 0.5], ["Hf", "2m", 0.4602, 0, 0.2554], ["Mn", "1e", 0.5, 0.5, 0], ["Mn", "2n", 0.066, 0.5, 0.7596], ["Rh", "1h", 0.5, 0.5, 0.5]], "relaxed_in": "r²SCAN", "starting_structure": "a calculated one from the Alexandria database"}, "values": {"magnetic_order": "antiferromagnetic", "kind_of_order_is_decided_in_this_method": false, "net_moment_μB_per_formula_unit": 0.0, "site_moments_μB": {"Hf3": [0.21, -0.21], "Mn1": [3.39, -3.39], "Mn2": [3.22, -3.22], "Rh": [0.21, -0.21]}, "with_spin_orbit": {"sizes_of_spin_moments_μB": {"Hf": {"from": 0.0, "to": 0.21}, "Mn": {"from": 3.23, "to": 3.4}, "Rh": 0.19}}, "without_it_on_the_same_k_points": {"sizes_of_spin_moments_μB": {"Hf": {"from": 0.0, "to": 0.21}, "Mn": {"from": 3.23, "to": 3.4}, "Rh": 0.19}}, "list_of_orders": [{"order": "parallel spins", "energy_meV_per_magnetic_atom": 0}, {"order": "spins opposed in none of the Mn1–Mn1 pairs at 3.23 Å, none of the Mn1–Mn2 pairs at 3.26 Å and all of the Mn2–Mn2 pairs at 4.73 Å", "energy_meV_per_magnetic_atom": 30}, {"order": "the ground state's order (spins opposed in none of the Mn1–Mn1 pairs at 3.23 Å, half of the Mn1–Mn2 pairs at 3.26 Å and all of the Mn2–Mn2 pairs at 4.73 Å)", "energy_meV_per_magnetic_atom": 45}, {"order": "spins opposed in all of the Mn1–Mn1 pairs at 3.23 Å, none of the Mn1–Mn2 pairs at 3.26 Å and none of the Mn2–Mn2 pairs at 4.73 Å", "energy_meV_per_magnetic_atom": 80}]}, "ground_state": {"method": "r²SCAN", "program": "dft", "energy_above_hull_meV_per_atom": 103}, "notes_on_the_results": {"notes": ["By their coarse meshes of k-points, the list's energies can be several meV off.", "The crystal's relaxation began in space group Pmmm with 8 atoms in the primitive cell, and didn't keep that symmetry.", "The magnetic order is undecided, since the runs disagree on how the lowest states rank. One of them has a net moment of 6.6 μB per formula unit, and the values are for another. Spins are parallel out to 3.15 Å, and opposed in all of the Mn1–Mn2 pairs at 3.68 Å and in none at 4.29 Å. The spins form alternating (1 0 −2) layers, 3.5 Å apart.", "This is the lowest state found from 27 collinear starts. The list's distances and energies, per Mn, are from rougher runs with fewer k-points, on one structure from earlier in the search, far from the final one. With the two compared states relaxed and with the full k-points, this state lies 18.3 meV per Mn below parallel spins. The list leaves out further states, from +144 up.", "This order ends lower than in the list, after a relaxation that strains the crystal by up to 6.7% and shifts atoms by up to 0.31 Å."]}}